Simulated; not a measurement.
{"formula": "CaSnSiO5", "space_group": "C2/c", "property": "relaxed structure and ground state", "method": {"name": "MS2", "program": "VASP 6.6.1", "in_general": "The crystal is relaxed with density functional theory in VASP, a plane-wave PAW code, using MS2, a meta-GGA functional, with spin. DFT starts from a learned potential's guess (PET-MAD or PET-OMat) where that lies near the starting structure, and from the starting structure too where the guess goes far. A few collinear magnetic orders are tried wherever a moment survives, and the relaxation keeps the starting symmetry unless such an order lowers it. All this is at 0 K, for perfectly ordered crystals, without zero-point energy, spin–orbit coupling, a Hubbard U or long-range dispersion forces. VASP gives the energies, forces and stresses, and our own optimiser moves the atoms and the cell, with the stress corrected for the finite cutoff. In our tests, runs on one structure settled in states up to 0.17 eV per atom apart, and volumes were up to 8% too small."}, "values": {"volume_Å3_per_atom": 12.26, "density_g_per_cm3": 4.52, "formation_energy_eV_per_atom": -2.589, "band_gap_eV": 3.9, "least_direct_gap_eV": 3.97, "magnetic_order": "none"}, "structure": {"cell": {"a": 6.698, "b": 8.911, "c": 7.168, "beta": 113.53}, "sites": [["Ca", "4e", 0, 0.338, 0.25], ["Sn", "4a", 0, 0, 0], ["Si", "4e", 0, 0.6819, 0.25], ["O", "4e", 0, 0.0888, 0.25], ["O", "8f", 0.1105, 0.2131, 0.6283], ["O", "8f", 0.1744, 0.433, 0.9134]], "relaxed_in": "MS2", "starting_structure": "a measured one from the Crystallography Open Database", "before_relaxation": {"space_group": "C2/c", "cell": {"a": 6.668, "b": 8.89, "c": 7.152, "beta": 113.36}, "sites": [["Ca", "4e", 0, 0.3372, 0.25], ["Sn", "4a", 0, 0, 0], ["Si", "4e", 0, 0.6815, 0.25], ["O", "4e", 0, 0.087, 0.25], ["O", "8f", 0.112, 0.2116, 0.63], ["O", "8f", 0.176, 0.4321, 0.9147]]}}, "measured": ["Measured at an unlisted temperature: a = 6.668 Å, b = 8.890 Å, c = 7.152 Å and β = 113.36° (Rath et al., American Mineralogist 88, 293, 2003; COD 9002892). The relaxed volume is 0.8% larger. In the measured cell, the relaxed fractional coordinates put every atom within 0.02 Å of its measured place."], "notes_on_the_results": {"notes": ["Relaxed CaSnSiO₅: space group C2/c, 16 atoms in the primitive cell, 12.26 Å³ per atom, 4.52 g/cm³", "Neighbours: Ca has 9 O (5 at 2.22 to 2.44, 2 at 2.75 and 2 at 3.19 Å) and 1 Si at 3.06 Å [2 more O at 3.74 Å]. Sn has 6 O (2 at 1.96, 2 at 2.10 and 2 at 2.11 Å) [SnO₆ octahedron, angles 85 to 95°]. Si has 4 O at 1.64 Å [SiO₄ tetrahedron, angles 103 to 113°]. O1 has 2 Sn at 1.96 Å (132° apart) and 1 Ca at 2.22 Å. O2 has 1 Si at 1.64 Å, 1 Sn at 2.11 Å (Si–O–Sn 126°) and 2 Ca at 2.44 and 2.75 Å. O3 has 1 Si at 1.64 Å, 1 Sn at 2.10 Å (Si–O–Sn 138°) and 2 Ca at 2.41 and 3.19 Å. The shortest Sn–Si distance is 3.35 Å, Ca–Sn 3.42 Å, Sn–Sn 3.58 Å and Si–Si 3.99 Å.", "Formation energy: −2.589 eV per atom, from fcc Ca (space group Fm-3m), white Sn (space group I4_1/amd; MS2 puts this form 43 meV per atom lower than grey Sn), Si (space group Fd-3m) and O₂ molecules.", "Magnetism: no moments survive from a start with parallel spins.", "Band gap (MS2): 3.90 eV, indirect, from the zone-boundary point k = (0.5, 0.5, 0) to Γ. The least direct gap is 3.97 eV, at Γ. Here k is in the reciprocal axes of the conventional cell."]}, "run_times": {"this_calculation": ["VASP, MS2 single point (16 atoms, 24 k-points, spin-polarised, light settings): 3.6 min on 4 vCPUs (AMD EPYC).", "VASP, MS2 single point (16 atoms, 96 k-points): 3.5 min on 16 vCPUs (AMD EPYC).", "The learned potential PET-OMat, finite-difference Hessian to precondition DFT's relaxation (16 atoms): 9 s on 4 vCPUs (AMD EPYC).", "VASP, MS2 relaxation (16 atoms, 24 k-points, 3 steps): 3.5 min on 16 vCPUs (AMD EPYC).", "VASP, MS2 single point with band energies (16 atoms, 48 k-points, bands at 121 k-points): 10 min on 16 vCPUs (AMD EPYC).", "Together these used 4.8 vCPU-hours."]}}